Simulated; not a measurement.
{"formula": "K4(H2P2O7)2·H2O", "space_group": "C2/c", "property": "point defect", "of": {"defect": "Cl on O's site", "site": ["O", "4e", 0, 0.5009, 0.25]}, "method": {"name": "r²SCAN supercell at one k-point, searched from several starting structures in PBEsol, relaxed in VASP, given its energies by single points in our DFT code, corrected for its size, and set against HSE06's band edges", "program": "VASP 6.6.1 for the supercells' structures, with our DFT code for their energies, our DFT code for the band edges and the permittivity, and pydefect 0.10.1 for the correction", "known_error": "Twenty donors' levels were 0.15 eV from measured ones on average, but the seven deeper than 0.1 eV were 0.4 off and the worst 1.4; formation energies were 0.5 eV off for Schottky and Frenkel pairs, nearly all in halides, and a like calculation of neutral oxygen vacancies was 0.8 eV off. All those tests but the oxygen vacancies' had VASP's energies for the supercells, and not our DFT code's. The cells weren't relaxed again in our DFT code, which would usually change the energies only slightly."}, "notes": ["The remaining notes are on the crystal's structure and ground state.", "The gap in r²SCAN is typically 20 to 30% too narrow, by our tests."], "caution": "Some of these results are doubtful; see the notes after them.", "structure": {"cell": {"a": 18.031, "b": 6.925, "c": 14.262, "beta": 121.07}, "sites": [["K", "8f", 0.0164, 0.2233, 0.3961], ["K", "8f", 0.2232, 0.4079, 0.3711], ["H", "8f", 0.0494, 0.4122, 0.7868], ["H", "8f", 0.0911, 0.2983, 0.65], ["H", "8f", 0.1461, 0.2398, 0.9665], ["P", "8f", 0.1409, 0.0937, 0.7846], ["P", "8f", 0.1697, 0.4456, 0.0939], ["O", "4e", 0, 0.5009, 0.25], ["O", "8f", 0.0828, 0.1565, 0.6608], ["O", "8f", 0.1112, 0.4856, 0.1377], ["O", "8f", 0.1142, 0.1009, 0.3003], ["O", "8f", 0.148, 0.2394, 0.0389], ["O", "8f", 0.1444, 0.2548, 0.8581], ["O", "8f", 0.1751, 0.4044, 0.5224], ["O", "8f", 0.2354, 0.0826, 0.7962]], "relaxed_in": "r²SCAN", "starting_structure": "a calculated one from the Materials Project"}, "values": {"host_band_gap_eV": 7.12, "stable_charges": [1, -1], "transition_levels": [{"charges": "+1/-1", "above_valence_band_eV": 4.12, "below_conduction_band_eV": 3.0}], "formation_energy_with_fermi_level_at_valence_band_top_eV": {"+1": -2.23, "-1": 6.0}, "formation_energy_with_fermi_level_in_mid_gap_eV": 1.32, "growth_for_these_energies": {"favours_the_defect": "most", "chemical_potentials_from_elements_at_0_K_eV": {"Cl": -1.2, "O": -2.04}, "in_equilibrium_with": ["the phases into which the crystal would decompose, in its place", "Cl₂ gas at 1000 K and 1 bar", "H₂ gas at 1000 K and 1 bar", "solid KPO₃ from the Materials Project", "solid KH₂PO₄ from the Materials Project"]}}, "ground_state": {"method": "r²SCAN", "program": "our DFT code", "energy_above_hull_meV_per_atom": 14, "magnetic_order": "none"}, "notes_on_the_results": {"notes": ["Charges from +1 to −1 were calculated, in a supercell of 116 atoms whose images lie 9.7 Å apart. There, at one mean-value k-point, away from Γ, VASP relaxed 13 defect structures with PBEsol, and then, with r²SCAN, the best at each charge that the defect held. A relaxation stops, often at its first step in the second functional, once it is predicted to gain under 4 meV more in the first or 8 meV in the second, and that gain is counted. One that runs out of steps may have up to 50 meV left. The size correction (after Kumagai and Oba) uses a static permittivity of 5.0 to 5.6 by axis. Of three sites it is on the one that is lowest at a charge of +1, by 0.65 and 0.72 eV in PBEsol. Its other charges were started only there, and on another site its levels may differ. Of the eight sites that O has, only three were calculated.", "Aligned by the mean electrostatic potential, HSE06's valence-band top lies 0.83 eV below r²SCAN's, and its conduction-band bottom 0.28 eV above r²SCAN's, whose gap is 6.01 eV with the supercell's settings. Unless it is said below, a deep level stays put while those edges move, so its depth changes by that edge's shift.", "The formation energies and levels are from single points in our DFT code with r²SCAN, at the same k-point, on the structures that VASP relaxed: the perfect cell's and the defect's at charges of +1, 0 and −1. The elements' energies are our DFT code's too, as the chemical potentials are. The structures, the spins and the orbitals that decide which states count are VASP's. So are r²SCAN's own gap and band edges above.", "The level (+1/−1) takes more than one electron at once (negative U), and there the charge 0 lies 2.05 eV higher.", "At a charge of +1, it has 2 H at 1.78 Å, where O had 2 H at 0.97 Å, and 2 H atoms have moved 0.7 to 0.8 Å away from the defect's site. At a charge of −1, it has 4 H at 2.20 to 3.07 Å and 3 K at 2.94 to 3.17 Å, where O had 4 H at 0.97 to 3.01 Å and 2 K at 2.74 Å, and one H atom has moved 2.5 Å away from the defect's site.", "These energies put the crystal 14 meV per atom above its competing phases of other formulas, which is within the functional's error, so it is taken as level with them, which narrows the chemical potentials' range or fixes them.", "With the Fermi level at the valence-band top, the formation energy is 3.93 eV at a charge of 0. By these runs that charge is never stable.", "Cl₂, H₂ and O₂ are taken as no richer than at 1000 K and 1 bar, and all else is at 0 K. With the Fermi level less than 2.23 eV above the valence-band top, or less than 1.11 eV below the conduction-band bottom, its energy is below zero, so it would form until it had pushed the Fermi level back.", "Only the nearest neighbours are listed, so longer bonds may be left out. HSE06 often makes so wide a gap too narrow, by a few tenths of an eV or, in the widest, by over 2 eV, so levels may lie further from one edge or both than is given, and one just inside the true gap may be missed. The edges' error also passes into the formation energies of charged states, and of those with a shallow or localised carrier."]}, "run_times": {"this_property": ["Our DFT code, r²SCAN single point (58 atoms, 24 k-points): 20 s on 16 vCPUs (Intel Xeon).", "Our DFT code, HSE06 single point with band energies (58 atoms, 12 k-points, bands at 1 k-point): 8.8 min on 32 vCPUs (Intel Xeon).", "Our DFT code, r²SCAN single point with band energies (58 atoms, 30 k-points, bands at 4 k-points): 28 s on 16 vCPUs (Intel Xeon).", "Our DFT code, r²SCAN DFPT Γ-point phonons, permittivity and Born charges with their ground state (58 atoms, 24 k-points, further k-points of its own for the field's response): 7.4 min on 16 vCPUs (Intel Xeon).", "pydefect, finite-size charge corrections, 14 runs: 2 to 3 s each on 4 vCPUs, summing to 33 s.", "Our DFT code, r²SCAN single point, 4 runs (116 atoms, 1 k-point): from 35 s (charged cell) to 3.2 min (spin-polarised) on 4 vCPUs (Intel Xeon), summing to 7.5 min.", "Its runs, timed or not, include those on the perfect crystal, and any on an element, but not those behind its hull of competing phases."]}}